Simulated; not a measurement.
{"material": "amorphous SiO₂/largely crystalline HfO₂ with an oxide layer of 50% Mg and 50% Ti", "family": "dipole layers between amorphous silica and largely crystalline hafnia", "design": {"dopant": "Mg", "codopant": "Ti", "share": 50}, "added_cations_1e14_per_cm2": {"Mg": 3.63, "Ti": 3.63}, "method": "Learned potentials made this structure. NEP89 quenched the two films, and PET-MAD relaxed them, and then, with every mass set to 25 u, melted the middle of the stack at 5000 K, held it at 3200 K for 4.5 ps, cooled it to 1400 K in 9 ps and then to 100 K, and relaxed it. r²SCAN at 500 eV (PAW, Γ point, dipole correction) then relaxed it for up to 12 steps, towards 0.12 eV/Å. Atoms tagged 0 stayed where the potentials put them, and those tagged 2 moved as one body. The undoped stacks' and crystalline oxides' values were calculated beforehand in the DFT code, with the same PAW files. A threshold shift is the vacuum step of a blank, which is the same stack with a layer of HfO₂, less this stack's.", "check_against_measurements": "This method missed its check: for six elements, differences between mean shifts were 0.32 V off, where 0.25 was allowed and predicting no change gives 0.44. That supports a large change's direction, and not its size. The other quantities are unchecked. Measured with Ti alone, in other stacks: about +0.25 V for 1 nm of its oxide (Maeng et al., Applied Physics Letters 96, 082905, 2010).", "limits": "There is no silicon channel, gate metal or fixed charge, and the layer was put at the interface by hand. The potentials have no explicit long-range electrostatics. PET-MAD's energies favour large dipoles more than r²SCAN's do, so it probably exaggerates differences between layers. The slab's free faces can set its gap. The melt's height is fixed by an assumed volume for each oxide, which the added thickness mostly repeats.", "note": "This is one small glass. Its step scatters from glass to glass by 0.6 to 1.2 V, depending on the layer, so only the mean of many is a prediction. A state's shares are as the DFT code divides it among the atoms, and another division would give other shares.", "zero_of_the_shifts": "The blank only adds HfO₂ to HfO₂, which should shift nothing, yet its vacuum step lies 0.26 ± 0.05 V from that of the stack with no layer, for an unknown cause. So the zero of these shifts is unsure by about that much, and those from the blank were mostly more negative than the measured ones. This layer's mean shift is negative from the blank and positive from the stack with no layer, so the calculation doesn't show which way it moves a threshold.", "threshold_shift_of_all_cells_V": {"mean": -0.203, "standard_error": 0.084, "cells": 128, "mean_from_the_stack_with_no_layer": 0.062}, "r2SCAN": {"vacuum_step_hafnia_less_silica_eV": -2.44, "slab_gap_eV": 3.678, "highest_filled_state_shares": {"O": 0.95, "Si": 0.05, "Hf": 0.0, "Ti": 0.0, "Mg": 0.0}, "lowest_empty_state_shares": {"O": 0.33, "Si": 0.0, "Hf": 0.29, "Ti": 0.38, "Mg": 0.0}, "threshold_shift_V": 1.21, "largest_force_left_eV_per_angstrom": 0.1, "dopants": {"Mg": {"effective_coordination_number": 4.21, "oxygen_bond_angstrom": 2.054, "share_of_its_oxygens_on_Si": 0.12, "share_of_its_oxygens_on_Hf": 0.76}, "Ti": {"effective_coordination_number": 4.21, "oxygen_bond_angstrom": 1.852, "share_of_its_oxygens_on_Si": 0.31, "share_of_its_oxygens_on_Hf": 0.62}}, "Si_O_Si_bridges": 43, "oxygens_on_one_Si": 10, "O_O_bonds": 0}, "structure_from_the_learned_potentials": {"cell_angstrom": [10.5, 10.5, 28.0], "elements": "O Si O O Si Si O O O O O Si O Si O Si O O Si O O O O Si Si O Si O Si O Si O O O Si Si O O Si O O O Si O Si O Si Si Si O O O Si Si O O O Si O O O O O O O Si O O O O O O O O O Hf Hf O O O O O O O O Hf O O O O O O O Hf O O O O O O Hf Hf O O O O Hf O Hf Hf O O O Hf Hf O O O O Hf O O O Hf O Hf O O O Hf Hf Hf O Hf O Hf O Hf Hf Hf Hf O O Hf O O O Ti O Mg Ti O O Mg O Mg O Ti O O O Mg O Ti", "tags": "10000011001001100010110110111100101010111001000100110000111000100000101021221112222212211222121221111221111112211112122111212222222222111122111111111111111111111111", "positions_angstrom": [[8.439, 9.405, 9.527], [5.124, 1.172, 6.13], [5.323, 3.706, 8.468], [8.865, 1.651, 5.833], [7.66, 2.62, 6.352], [10.136, 1.412, 6.803], [6.53, 9.816, 11.23], [0.128, 3.838, 16.815], [8.237, 4.099, 6.1], [4.528, 6.225, 8.474], [0.761, 0.463, 12.561], [8.641, 9.618, 7.96], [7.549, 8.554, 5.108], [10.428, 3.874, 15.218], [6.472, 4.937, 14.166], [0.167, 6.698, 8.494], [8.772, 8.165, 7.258], [3.753, 8.69, 8.935], [3.061, 10.092, 9.35], [9.89, 0.076, 7.682], [8.618, 3.365, 10.061], [0.826, 2.799, 14.455], [0.75, 8.021, 7.698], [9.511, 6.817, 11.492], [1.119, 0.834, 11.032], [2.434, 0.303, 7.994], [7.32, 8.67, 10.449], [8.111, 7.656, 11.411], [2.022, 3.66, 10.68], [3.257, 4.272, 9.833], [5.025, 7.752, 8.519], [9.002, 6.321, 5.29], [6.154, 1.773, 10.21], [10.246, 2.674, 7.832], [7.969, 2.604, 14.22], [6.013, 2.256, 8.665], [6.501, 2.262, 14.846], [3.163, 4.462, 7.071], [10.011, 2.782, 9.468], [9.102, 5.267, 11.806], [4.177, 0.256, 10.321], [3.552, 1.296, 5.75], [1.809, 5.321, 6.769], [10.115, 9.404, 14.976], [9.44, 5.14, 6.318], [1.423, 5.681, 8.322], [2.34, 0.419, 6.384], [8.082, 4.048, 11.433], [8.935, 7.883, 5.65], [7.305, 10.165, 7.236], [1.75, 10.021, 10.313], [3.287, 5.263, 15.606], [4.047, 4.688, 8.463], [1.264, 8.144, 6.149], [5.156, 1.198, 7.768], [0.493, 4.634, 6.048], [6.246, 7.856, 9.558], [5.519, 0.585, 11.175], [10.31, 1.363, 10.212], [9.471, 5.82, 7.796], [0.996, 1.225, 5.978], [10.416, 8.448, 5.245], [6.578, 4.638, 11.316], [2.024, 6.709, 5.902], [6.22, 2.295, 5.64], [6.49, 9.203, 6.187], [7.465, 2.416, 7.956], [5.609, 8.139, 7.043], [10.283, 6.974, 10.045], [2.268, 9.375, 5.862], [0.628, 3.843, 9.906], [5.518, 10.246, 5.453], [4.47, 5.136, 22.842], [2.245, 3.729, 18.145], [6.954, 10.385, 21.074], [8.429, 3.386, 22.461], [9.658, 6.652, 18.672], [5.821, 5.139, 19.264], [8.86, 7.278, 15.393], [1.704, 3.382, 21.075], [4.472, 8.634, 22.838], [6.951, 3.386, 21.078], [9.676, 3.394, 20.874], [4.472, 1.635, 22.838], [5.336, 0.886, 12.76], [5.839, 5.136, 21.368], [4.429, 10.387, 20.881], [5.034, 6.886, 12.992], [1.808, 4.421, 12.076], [1.704, 6.882, 21.077], [2.03, 1.63, 22.888], [9.724, 1.638, 22.827], [3.241, 9.275, 17.799], [0.591, 5.133, 21.36], [7.922, 7.548, 17.895], [7.284, 8.637, 22.889], [2.029, 5.13, 22.89], [9.764, 9.891, 17.624], [3.284, 6.358, 18.177], [0.409, 1.576, 19.24], [0.313, 0.74, 14.428], [0.594, 8.631, 21.358], [4.426, 6.888, 20.883], [6.733, 5.099, 16.823], [5.266, 8.467, 19.136], [5.069, 3.235, 17.307], [5.142, 10.48, 18.298], [8.617, 4.938, 18.657], [6.056, 6.765, 17.908], [0.594, 1.632, 21.357], [7.285, 1.634, 22.888], [4.747, 0.392, 16.321], [5.804, 1.764, 19.255], [8.412, 9.131, 16.39], [3.845, 2.88, 18.835], [2.03, 8.634, 22.889], [3.283, 1.085, 18.652], [6.953, 6.885, 21.079], [1.707, 10.383, 21.072], [10.167, 3.361, 18.727], [8.431, 2.365, 18.359], [4.212, 9.401, 14.451], [9.723, 5.138, 22.834], [6.878, 3.669, 18.279], [9.724, 8.634, 22.829], [8.43, 6.884, 22.462], [4.424, 3.391, 20.883], [9.677, 6.886, 20.873], [7.282, 5.135, 22.892], [3.175, 3.381, 22.467], [8.43, 10.384, 22.459], [5.841, 1.635, 21.367], [9.68, 10.386, 20.873], [3.176, 10.382, 22.465], [1.135, 8.525, 19.304], [4.002, 7.357, 14.631], [2.405, 6.617, 13.512], [1.901, 5.348, 17.08], [3.176, 6.881, 22.467], [5.842, 8.636, 21.366], [3.097, 7.873, 19.267], [0.544, 5.226, 19.283], [7.081, 10.166, 17.775], [0.271, 7.501, 14.69], [8.085, 2.929, 12.637], [2.206, 8.185, 15.491], [7.053, 9.854, 14.946], [2.361, 4.878, 13.72], [0.383, 6.734, 17.113], [1.178, 10.417, 18.326], [5.679, 0.336, 14.568], [8.972, 1.408, 14.632], [10.339, 7.349, 12.772], [5.188, 3.954, 15.436], [4.099, 4.159, 13.443], [7.805, 5.684, 15.292], [2.202, 2.065, 10.969], [3.094, 9.804, 15.99], [1.735, 0.443, 15.92], [8.805, 3.928, 14.941], [0.656, 5.304, 14.864], [8.657, 0.428, 18.87], [5.273, 7.353, 16.235], [5.495, 5.17, 12.726]]}, "structure_after_r2SCAN": {"cell_angstrom": [10.5, 10.5, 28.0], "elements": "O Si O O Si Si O O O O O Si O Si O Si O O Si O O O O Si Si O Si O Si O Si O O O Si Si O O Si O O O Si O Si O Si Si Si O O O Si Si O O O Si O O O O O O O Si O O O O O O O O O Hf Hf O O O O O O O O Hf O O O O O O O Hf O O O O O O Hf Hf O O O O Hf O Hf Hf O O O Hf Hf O O O O Hf O O O Hf O Hf O O O Hf Hf Hf O Hf O Hf O Hf Hf Hf Hf O O Hf O O O Ti O Mg Ti O O Mg O Mg O Ti O O O Mg O Ti", "tags": "10000011001001100010110110111100101010111001000100110000111000100000101021221112222212211222121221111221111112211112122111212222222222111122111111111111111111111111", "positions_angstrom": [[8.399, 9.452, 9.53], [5.124, 1.172, 6.13], [5.323, 3.706, 8.468], [8.865, 1.651, 5.833], [7.66, 2.62, 6.352], [10.136, 1.412, 6.803], [6.497, 9.875, 11.27], [0.218, 4.376, 16.543], [8.237, 4.099, 6.1], [4.528, 6.225, 8.474], [0.838, 0.597, 12.557], [8.641, 9.618, 7.96], [7.549, 8.554, 5.108], [10.522, 4.302, 14.95], [6.583, 5.285, 13.892], [0.167, 6.698, 8.494], [8.772, 8.165, 7.258], [3.753, 8.69, 8.935], [3.074, 10.1, 9.337], [9.89, 0.076, 7.682], [8.667, 3.479, 9.976], [0.858, 3.128, 14.29], [0.75, 8.021, 7.698], [9.524, 6.95, 11.451], [1.166, 0.912, 11.011], [2.434, 0.303, 7.994], [7.281, 8.734, 10.462], [8.085, 7.718, 11.415], [2.041, 3.731, 10.665], [3.291, 4.322, 9.847], [5.025, 7.752, 8.519], [9.002, 6.321, 5.29], [6.223, 1.807, 10.188], [10.246, 2.674, 7.832], [8.049, 2.934, 14.108], [6.013, 2.256, 8.665], [6.557, 2.654, 14.692], [3.163, 4.462, 7.071], [10.042, 2.821, 9.446], [9.182, 5.39, 11.779], [4.198, 0.31, 10.267], [3.552, 1.296, 5.75], [1.809, 5.321, 6.769], [10.154, 9.79, 14.838], [9.44, 5.14, 6.318], [1.423, 5.681, 8.322], [2.34, 0.419, 6.384], [8.148, 4.211, 11.314], [8.935, 7.883, 5.65], [7.305, 10.165, 7.236], [1.783, 10.077, 10.33], [3.406, 5.728, 15.308], [4.047, 4.688, 8.463], [1.264, 8.144, 6.149], [5.156, 1.198, 7.768], [0.493, 4.634, 6.048], [6.22, 7.892, 9.584], [5.525, 0.664, 11.116], [10.333, 1.418, 10.222], [9.471, 5.82, 7.796], [0.996, 1.225, 5.978], [10.416, 8.448, 5.245], [6.681, 4.85, 11.1], [2.024, 6.709, 5.902], [6.22, 2.295, 5.64], [6.49, 9.203, 6.187], [7.465, 2.416, 7.956], [5.609, 8.139, 7.043], [10.276, 7.065, 10.009], [2.268, 9.375, 5.862], [0.668, 3.872, 9.864], [5.518, 10.246, 5.453], [4.608, 5.675, 22.526], [2.362, 4.224, 17.81], [7.092, 10.924, 20.758], [8.567, 3.924, 22.145], [9.772, 7.186, 18.363], [5.929, 5.656, 18.964], [8.884, 7.702, 15.195], [1.843, 3.921, 20.759], [4.61, 9.173, 22.522], [7.09, 3.925, 20.762], [9.815, 3.933, 20.558], [4.611, 2.174, 22.522], [5.326, 1.198, 12.624], [5.978, 5.675, 21.052], [4.568, 10.926, 20.565], [5.248, 7.307, 12.72], [1.794, 4.592, 11.994], [1.843, 7.421, 20.761], [2.168, 2.169, 22.572], [9.862, 2.176, 22.511], [3.359, 9.751, 17.548], [0.729, 5.671, 21.044], [8.012, 8.074, 17.667], [7.422, 9.175, 22.573], [2.167, 5.669, 22.574], [9.813, 10.37, 17.398], [3.379, 6.863, 17.879], [0.551, 2.11, 18.932], [0.365, 1.122, 14.343], [0.732, 9.17, 21.042], [4.564, 7.426, 20.567], [6.887, 5.616, 16.557], [5.388, 8.976, 18.841], [5.186, 3.768, 17.006], [5.222, 10.993, 18.034], [8.744, 5.47, 18.398], [6.16, 7.256, 17.598], [0.733, 2.17, 21.041], [7.423, 2.173, 22.572], [4.768, 0.843, 16.07], [5.945, 2.311, 18.951], [8.458, 9.609, 16.144], [3.97, 3.42, 18.526], [2.168, 9.172, 22.573], [3.429, 1.624, 18.38], [7.092, 7.424, 20.763], [1.845, 10.922, 20.756], [10.291, 3.887, 18.435], [8.567, 2.891, 18.042], [4.272, 9.832, 14.206], [9.861, 5.676, 22.518], [7.007, 4.186, 17.987], [9.863, 9.172, 22.513], [8.568, 7.422, 22.146], [4.563, 3.929, 20.567], [9.815, 7.425, 20.557], [7.421, 5.674, 22.576], [3.313, 3.92, 22.151], [8.569, 10.922, 22.143], [5.98, 2.173, 21.051], [9.818, 10.925, 20.557], [3.315, 10.92, 22.149], [1.237, 9.026, 18.988], [4.149, 7.813, 14.285], [2.61, 7.038, 13.107], [2.012, 5.838, 16.764], [3.315, 7.42, 22.151], [5.981, 9.174, 21.05], [3.21, 8.355, 18.988], [0.693, 5.772, 18.963], [7.145, 10.708, 17.481], [0.293, 7.912, 14.558], [8.133, 3.092, 12.508], [2.309, 8.566, 15.219], [7.105, 10.239, 14.684], [2.504, 5.348, 13.452], [0.47, 7.225, 16.761], [1.216, 10.919, 17.975], [5.739, 0.752, 14.387], [9.017, 1.758, 14.641], [10.367, 7.577, 12.666], [5.246, 4.365, 15.108], [4.224, 4.589, 13.158], [7.894, 6.1, 14.97], [2.243, 2.146, 10.972], [3.157, 10.187, 15.748], [1.758, 0.81, 15.832], [8.894, 4.316, 14.696], [0.79, 5.706, 14.574], [8.709, 0.964, 18.559], [5.372, 7.818, 15.927], [5.628, 5.563, 12.443]]}, "run_times": ["melt and quench of 2 cells with the learned potential PET-MAD, 64 runs (164 atoms): 3,174 to 5,339 s each on 4 vCPUs (AMD EPYC, Intel Xeon).", "r²SCAN relaxation, 128 runs (164 atoms): 105 to 850 s each on 16 vCPUs (AMD EPYC, Intel Xeon).", "HSE06 single point, 4 runs (164 atoms): 424 to 1,184 s each on 16 vCPUs (AMD EPYC, Intel Xeon)."]}